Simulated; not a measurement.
{"formula": "SrZrCl6", "space_group": "R-3", "property": "spin–orbit splittings at the band edges", "method": {"name": "r²SCAN with spin–orbit coupling", "program": "dft", "known_error": "In our tests on 11 semiconductors with no atom heavier than tellurium, r²SCAN's split-off energies were typically 5% under the measured ones (in Carrier and Wei, arXiv:cond-mat/0403409), while its gaps are usually too narrow, and its spin splittings have had only one test against measurement (Sakano et al., arXiv:1205.3005)."}, "notes": ["The bands, and so the gap, were made self-consistent with spin–orbit coupling, with no atom moved.", "The crystal has an inversion, which with time reversal keeps every level twofold, so no band's spins are split.", "Coordinates of k are in the reciprocal axes of the conventional cell.", "The remaining notes are on the crystal's structure and ground state.", "The gap of a halide in r²SCAN+rVV10 is typically 25 to 35% too narrow, by our tests."], "caution": "Some of these results are doubtful; see the notes after them.", "values": {"r²SCAN_gap_without_the_coupling_eV": 4.02, "r²SCAN_gap_with_the_coupling_eV": 4.01, "valence_top_at": "near k = (0.36, −0.11, 0.51)", "conduction_bottom_at": "zone-boundary point k = (0, 0.5, 1)", "valence_spin_splitting_meV": 0, "valence_spin_splitting_coefficient_α_eV_Å": 0, "conduction_spin_splitting_meV": 0, "conduction_spin_splitting_coefficient_α_eV_Å": 0}, "structure": {"cell": {"a": 6.51, "c": 18.296}, "sites": [["Sr", "3a", 0, 0, 0], ["Zr", "3b", 0, 0, 0.5], ["Cl", "18f", 0.0308, 0.3257, 0.4226]], "relaxed_in": "r²SCAN+rVV10", "starting_structure": "a calculated one from the Alexandria database"}, "ground_state": {"method": "r²SCAN+rVV10", "program": "dft", "energy_above_hull_meV_per_atom": 17, "magnetic_order": "none"}, "notes_on_the_results": {"notes": ["Without the coupling, the conduction edge at the zone-boundary point k = (0, 0.5, 1) has three levels within 267 meV. With it, the second pair of levels there lies 112 meV higher than the first, and the third 286 meV higher. The closest fit to one threefold level has a split-off energy of 87 meV. That doesn't count as a value, since unrelated levels can fit an energy so far under their spread by chance.", "Without the coupling, the valence edge isn't a threefold level that lies clear of the other bands, so it gets no split-off energy."]}, "run_times": {"this_property": ["r²SCAN single point, 2 runs (8 atoms): 5 s (50 k-points) and 10 s (200 k-points) on 4 vCPUs (Intel Xeon).", "r²SCAN single point with band energies, 3 runs (8 atoms, 50 k-points): from 7 s (bands at 15 k-points) to 21 s (bands at 64 k-points) on 4 vCPUs (Intel Xeon), summing to 39 s.", "r²SCAN+SOC single point with band energies (8 atoms, 50 k-points, with a search for the band edges over many further k-points): 13 s on 16 vCPUs (Intel Xeon).", "Together these used 7.1 vCPU-minutes."]}}